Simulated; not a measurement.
{"formula": "Ca2SiB2O7", "space_group": "P-42_1m", "property": "point defect", "of": {"defect": "interstitial O"}, "method": {"name": "r²SCAN supercell at one k-point, searched from several starting structures in PBEsol, corrected for its size, and set against HSE06's band edges", "program": "VASP 6.6.1, with our DFT code for the band edges and the permittivity, and pydefect 0.10.1 for the correction"}, "notes": ["Charges from +2 to −2 were calculated, in a supercell of 96 atoms whose images lie 10.0 Å apart. There, at one mean-value k-point, away from Γ, VASP relaxed 16 defect structures with PBEsol, and then, with r²SCAN, the best at each charge that the defect held. A relaxation stops, often at its first step in the second functional, once it is predicted to gain under 4 meV more in the first or 8 meV in the second, and that gain is counted. One that runs out of steps may have up to 50 meV left. The size correction (after Kumagai and Oba) uses a static permittivity of 7.6 to 9.4 by axis.", "The remaining notes are on the crystal's structure and ground state.", "The gap in r²SCAN is typically 20 to 30% too narrow, by our tests."], "caution": "Some of these results are doubtful; see the notes after them.", "structure": {"cell": {"a": 7.103, "c": 4.806}, "sites": [["Ca", "4e", 0.1604, 0.6604, 0.4895], ["Si", "2a", 0, 0, 0], ["B", "4e", 0.3671, 0.8671, 0.0381], ["O", "2c", 0, 0.5, 0.8413], ["O", "4e", 0.3559, 0.8559, 0.7513], ["O", "8f", 0.0788, 0.1763, 0.813]], "relaxed_in": "r²SCAN", "starting_structure": "a measured one from the Crystallography Open Database"}, "values": {"host_band_gap_eV": 7.72, "stable_charges": [2, 1, 0, -1, -2], "transition_levels": [{"charges": "+2/+1", "above_valence_band_eV": 0.44, "below_conduction_band_eV": 7.28}, {"charges": "+1/0", "above_valence_band_eV": 0.86, "below_conduction_band_eV": 6.86}, {"charges": "0/-1", "above_valence_band_eV": 2.39, "below_conduction_band_eV": 5.34}, {"charges": "-1/-2", "above_valence_band_eV": 3.12, "below_conduction_band_eV": 4.6}], "formation_energy_with_fermi_level_at_valence_band_top_eV": {"+2": 1.97, "+1": 2.41, "0": 3.27, "-1": 5.66, "-2": 8.78}, "formation_energy_with_fermi_level_in_mid_gap_eV": 1.06, "growth_for_these_energies": {"favours_the_defect": "most", "chemical_potentials_from_elements_at_0_K_eV": {"O": -1.1}, "in_equilibrium_with": ["O₂ gas at 1000 K and 1 bar"]}, "opposite_growth": {"chemical_potentials_from_elements_at_0_K_eV": {"O": -4.41}, "in_equilibrium_with": ["solid CaSiO₃ from the Materials Project", "solid Ca₂B₂O₅ from the Materials Project", "solid B₆O from the Materials Project"], "adds_to_formation_energy_eV": 3.31}, "unpaired_electrons": {"+2": 0, "+1": 1, "0": 0, "-1": 1, "-2": 0}, "capture_of_a_carrier": {"charge_before": -1, "captures": "electron", "zero_phonon_line_eV": 4.6, "relaxation_energy_eV": 1.91, "mean_phonon_energy_meV": 87, "huang_rhys_factor": null, "classical_barrier_to_nonradiative_capture_eV": 0.95, "emission_peak_if_radiative_eV": 2.69, "emission_width_at_300_K_eV": 1.0}}, "ground_state": {"method": "r²SCAN", "program": "our DFT code", "energy_above_hull_meV_per_atom": 0, "magnetic_order": "none"}, "notes_on_the_results": {"notes": ["Aligned by the mean electrostatic potential, HSE06's valence-band top lies 0.83 eV below r²SCAN's, and its conduction-band bottom 0.28 eV above r²SCAN's, whose gap is 6.62 eV with the supercell's settings. Unless it is said below, a deep level stays put while those edges move, so its depth changes by that edge's shift.", "At a charge of −2, it has 1 Si at 1.65 Å and 1 Ca at 2.49 Å, and 2 O atoms have moved 0.8 Å away from it. At a charge of −1, with one unpaired electron and 85% of the atoms' spin on two O, it has 1 Si at 1.68 Å, 1 O at 2.03 Å and 2 Ca at 2.34 to 2.38 Å, and one O atom has moved 0.9 Å away from it. At a charge of 0, it has 1 O at 1.52 Å and 1 Si at 1.74 Å. At a charge of +1, with one unpaired electron and 89% of the atoms' spin on two O, it has 1 O at 1.32 Å. At a charge of +2, it has 2 O at 1.37 to 1.65 Å.", "From its element at 0 K, whatever else that would form, it costs 1.10 eV less.", "At a charge of −1 the defect can capture an electron from the conduction-band bottom, which frees 4.60 eV. The atoms then move, by 4.7 amu^½ Å in mass-weighted distance, and give 1.91 eV to phonons, so the emission peaks at 2.69 eV. Of that relaxation, 0.52 eV is the correction for the cell's size, mostly for the ions' polarisation beyond it. The motion and its forces are only those within the cell. By the forces that set off that motion, the phonons' mean energy is 87 meV, and so the Huang–Rhys factor is 22. That makes the band 0.96 eV wide at half its height in the cold, and 1.00 eV at 300 K. The two states' parabolas cross 0.95 eV up, which is the classical barrier to capture without light. Any error in HSE06's gap passes into these energies. Stiff modes rule the phonons' mean energy, and far softer ones the atoms' motion, so that Huang–Rhys factor can't be trusted. In our tests in GaN, this method's emission peaks were 0.15 to 0.9 eV too low.", "O₂ is taken as no richer than at 1000 K and 1 bar, and all else is at 0 K. With the Fermi level less than 3.33 eV below the conduction-band bottom its energy is below zero, so it would form until it had pushed the Fermi level back.", "The level (+2/+1) lies inside r²SCAN's own valence band, and would leave the gap if it moved with that edge to HSE06's. By this method, the last hole at a charge of +2 and +1 is bound hardly more deeply, if at all, than one that traps itself in the perfect crystal, which gains 1.10 eV with its self-interaction avoided. So it may belong or pass to the host, and those charges may not be stable. Each charge's spin was chosen at a k-point that splits degenerate levels, and in PBEsol unless another came close there, so a higher one may be the true one. Only its likeliest places were calculated, so a lower one may have been missed. Only the nearest neighbours are listed, so longer bonds may be left out. HSE06 often makes so wide a gap too narrow, by a few tenths of an eV or, in the widest, by over 2 eV, so levels may lie further from one edge or both than is given, and one just inside the true gap may be missed. The edges' error also passes into the formation energies of charged states, and of those with a shallow or localised carrier."], "on_the_method": {"known_error": "This sort of defect wasn't checked systematically, but donors' levels deeper than 0.1 eV were 0.4 eV from measured ones on average, and anion vacancies' 0.6 eV; formation energies were 0.5 eV off for Schottky and Frenkel pairs, nearly all in halides, and a like calculation of neutral oxygen vacancies was 0.8 eV off."}}, "run_times": {"this_property": ["Our DFT code, r²SCAN single point (24 atoms, 48 k-points): 16 s on 4 vCPUs (Intel Xeon).", "Our DFT code, HSE06 single point with band energies (24 atoms, 36 k-points, bands at 1 k-point): 24 s on 16 vCPUs (AMD EPYC).", "Our DFT code, r²SCAN single point with band energies (24 atoms, 108 k-points, bands at 4 k-points): 21 s on 4 vCPUs (Intel Xeon).", "Our DFT code, r²SCAN DFPT Γ-point phonons, permittivity and Born charges with their ground state (24 atoms, 48 k-points, further k-points of its own for the field's response): 52 s on 16 vCPUs (AMD EPYC).", "pydefect, finite-size charge corrections, 17 runs: 1 to 3 s each on 4 vCPUs, summing to 25 s.", "Its runs, timed or not, include those on the perfect crystal, and any on an element, but not those behind its hull of competing phases."]}}